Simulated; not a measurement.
{"formula": "MgTi4(PO4)6", "space_group": "R-3", "property": "dielectric response", "method": {"name": "r²SCAN perturbation theory, at 0 K", "program": "dft", "known_error": "In our tests against measurements, in r²SCAN, electronic permittivities under 5, in transition metals' compounds, were typically 10% off (4 crystals), and static ones under 20 were 4% off (85, mostly measured at room temperature)."}, "notes": ["The indices and the reflectance, at normal incidence, hold well below the gap and above the vibrations, and the polarisability is by Clausius and Mossotti's relation. A single permittivity is a mean over directions, and the single index and the reflectance follow from the mean electronic permittivity. The principal indices are listed lowest first, and the birefringence is their spread.", "Tensors have x along a and y in the plane of a and b, and a Born tensor is that of the atom at its site's listed position, with a row for each direction of the field. An element's sites are numbered in the structure's order.", "The listed frequencies are harmonic, at Γ and transverse, with each degenerate set given once. Stability away from Γ wasn't calculated.", "The remaining notes are on the crystal's structure and ground state.", "In a wide-gap oxide of Ti, V, Nb, Ta, Mo or W, the gap in r²SCAN is typically 0 to 15% below the measured edge of absorption, by our tests."], "structure": {"cell": {"a": 8.577, "c": 20.561}, "sites": [["Mg", "3a", 0, 0, 0], ["Ti", "6c", 0, 0, 0.146], ["Ti", "6c", 0, 0, 0.3687], ["P", "18f", 0.008, 0.2925, 0.7461], ["O", "18f", 0.0124, 0.1922, 0.8081], ["O", "18f", 0.0091, 0.1904, 0.6865], ["O", "18f", 0.0218, 0.1964, 0.4191], ["O", "18f", 0.0276, 0.8433, 0.9241]], "relaxed_in": "r²SCAN", "starting_structure": "a calculated one from the Materials Project"}, "values": {"static_permittivity": 12.3, "electronic_permittivity": 3.56, "ionic_permittivity": 8.74, "refractive_index": 1.89, "principal_refractive_indices": [1.846, 1.907, 1.907], "birefringence": 0.061, "reflectance_below_the_gap": 0.094, "electronic_polarisability_Å3_per_formula_unit": 48.0, "static_permittivity_tensor": [[13.0, 0, 0], [0, 13.0, 0], [0, 0, 10.8]], "electronic_permittivity_tensor": [[3.64, 0, 0], [0, 3.64, 0], [0, 0, 3.41]], "born_charges_e": [{"site": "Mg", "mean": 2.35, "tensor": [[2.11, -0.09, 0], [0.09, 2.11, 0], [0, 0, 2.82]]}, {"site": "Ti1", "mean": 5.56, "tensor": [[5.58, -0.25, 0], [0.25, 5.58, 0], [0, 0, 5.51]]}, {"site": "Ti2", "mean": 5.96, "tensor": [[6.23, 0.14, 0], [-0.14, 6.23, 0], [0, 0, 5.42]]}, {"site": "P", "mean": 4.66, "tensor": [[5.01, -0.44, 0.01], [-0.5, 4.95, -0.34], [1.27, 0.55, 4.01]]}, {"site": "O1", "mean": -2.22, "tensor": [[-1.56, 1.06, -0.96], [0.83, -2.72, 1.48], [-0.87, 1.29, -2.38]]}, {"site": "O2", "mean": -2.12, "tensor": [[-1.59, 0.75, 0.75], [0.75, -2.39, -1.26], [0.52, -1.26, -2.39]]}, {"site": "O3", "mean": -2.31, "tensor": [[-1.52, 0.96, 0.26], [1.21, -3.93, -0.89], [0.67, -1.25, -1.49]]}, {"site": "O4", "mean": -2.24, "tensor": [[-2.14, 1.21, -0.29], [1.14, -2.7, 0.41], [-0.53, 0.87, -1.87]]}], "infrared_active_frequencies_cm-1": [104, 147, 166, 174, 190, 198, 233, 243, 262, 278, 289, 319, 324, 347, 361, 371, 396, 435, 440, 481, 537, 559, 578, 590, 629, 668, 941, 973, 999, 1043, 1067, 1090, 1162, 1264], "permittivity_that_each_adds": [0.05, 0.01, 0.0, 0.14, 0.02, 0.25, 0.04, 0.29, 0.92, 0.29, 0.27, 0.28, 1.59, 1.13, 1.44, 0.52, 0.0, 0.02, 0.02, 0.01, 0.0, 0.01, 0.03, 0.05, 0.09, 0.0, 0.48, 0.12, 0.21, 0.23, 0.04, 0.11, 0.02, 0.02], "other_optical_frequencies_cm-1": [92, 93, 150, 152, 182, 201, 208, 214, 256, 262, 272, 294, 314, 355, 366, 375, 438, 441, 448, 453, 535, 555, 598, 602, 651, 689, 943, 972, 1009, 1047, 1068, 1080, 1090, 1217], "highest_polar_longitudinal_frequency_cm-1": 1289}, "ground_state": {"method": "r²SCAN", "program": "dft", "energy_above_hull_meV_per_atom": 0, "magnetic_order": "none"}, "notes_on_the_results": {"notes": ["Of the 8.74 that the ions add to the mean permittivity, 1.59 comes from the vibration at 324 cm⁻¹ (kinetic energy 62% O and 35% Ti), 1.44 from that at 361 cm⁻¹ (79% O and 17% Ti) and 1.13 from that at 347 cm⁻¹ (69% O, 19% Ti and 11% Mg). The lowest vibration that adds 0.1 or more is at 174 cm⁻¹ (37% Mg, 30% Ti, 19% O and 14% P), and adds 0.14. The polar vibrations' mean frequency, weighted by what each adds and taken over inverse squares, is 325 cm⁻¹. That leaves out those under 174 cm⁻¹, which together add only 0.06.", "The lowest optical vibration's kinetic energy is 100% O, and the highest one's 67% O and 33% P.", "The structure's symmetry forbids piezoelectricity."]}, "run_times": {"this_property": ["r²SCAN DFPT Γ-point phonons, permittivity and Born charges with their ground state (35 atoms, 3×3×3 k-mesh, further k-points of its own for the field's response): 67 s on 16 vCPUs (AMD EPYC)."]}}